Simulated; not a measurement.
{"step": "CO2* → CO* + O*", "face": "Mo₃Si(110)", "about": "Part of a network of reactions for the thermal atomic layer deposition of Mo3Si on itself. The slab was cut from the crystal at rev-vdW-DF2's lattice (a = 4.891 Å), and is 6.7 Å thick, with its lowest 44% of atoms held and Si outermost. In rev-vdW-DF2 it had the lowest surface energy of 15 endings of 5 low-index faces that aren't polar, each in its smallest cell, at chemical potentials midway between those of the film's equilibria with its two neighbouring solids. In rev-vdW-DF2's tests of this slab with Cl, CO and an adatom, a finer k-mesh than the energies' moved an energy of adsorption by up to 0.008 eV (0.5%), a wider cell (where the site was the same) by 0.005 eV (0.3%), and more held layers by 0.05 eV (3.1%), where the percentages are of those energies' mean size.", "method": "Plane-wave PAW DFT in our DFT code. rev-vdW-DF2 made the structures and vibrations, from starts that learned potentials proposed, and r²SCAN+rVV10, optB88-vdW and RPBE are single points on those structures. optB88-vdW is close kin to rev-vdW-DF2, so their agreement shows little, and RPBE has no dispersion, so it binds large fragments too weakly. A star marks what is adsorbed. Each fragment is alone in its cell on a clean face, where a film that grows is crowded and rough. Energies are electronic, with no zero-point energy unless they say so. The slab is Mo48Si24, with its lowest 32 atoms held, in a cell of 1.35 nm² by 22.5 Å, with a dipole correction. Its k-mesh is 2×2 shifted for structures and 3×3 shifted for energies, which are extrapolated from a Gaussian smearing of 0.2 eV. Each energy had a search for lower electronic states. rev-vdW-DF2's also tested for a magnet, and the other methods have spin only where it found one. Wavenumbers are with the slab held still, so by the reduced mass the stretch of a bond to one of its atoms is too low, by up to about half where that atom is much the lighter. Reactants and products are each at their lowest found, and apart, from runs that aren't among those timed here. Free molecules and solids were relaxed in rev-vdW-DF2 too, in cells and meshes of their own, and each method has one cutoff for them and the slab. Atoms count as bonded within 1.22 times the sum of their covalent radii plus 0.1 Å, and hollows of different stacking aren't told apart.", "search": "The learned potential PET-MAD began 18 scans and 40 guesses with the bonds half made, and refined the lowest, which it also tried at 24 other places. Another learned potential climbed from 32 copies of the lowest tops. DFT tried 2 of the lowest paths, and a lower one may exist. Moves between sites and conformers are taken to be faster than the step. One calculator jumped between all these structures, which is the likely cause of any warning on its trajectory's energy.", "known_errors": ["Against 15 barriers of small molecules on Ru, Rh, Ir and NiAl, derived from measurements (three are those of functionals that match molecular beams, one of them RPBE), the mean absolute error was 0.41 eV (46% of the mean size) in rev-vdW-DF2, 0.50 (55%) in r²SCAN+rVV10, 0.35 (39%) in optB88-vdW and 0.16 (18%) in RPBE. On average rev-vdW-DF2 put the 7 from the gas 0.56 eV (77%) too low, the 5 splittings on the surface 0.29 eV (31%) too low and the 3 recombinations 0.28 eV (22%) too high. In rev-vdW-DF2, 29 differences between them of over 0.2 eV (0.87 on average) were 58% off, and 86% had the right sign. So rev-vdW-DF2 missed our pass mark (0.2 eV and 25%, with differences under 50% off and 85% right in sign). RPBE met it. Trends between faces are barely tested. No measured case had a halogen, a precursor or a large ligand, or was on Mo or a silicide.", "A random 162 steps were searched again on PET-MAD alone, about three times as hard and from another seed. In rev-vdW-DF2 its top was over 0.1 eV lower (about 14% of a typical barrier) in 24, and that much higher in 11. Only 10 of the lower ones were converged saddles that lead to the products, and those were at most 0.5 eV lower.", "As a test of the program alone, VASP made r²SCAN+rVV10 single points on the same structures for 1099 steps of smaller fragments without spin. Its barriers differed from our DFT code's by a mean 0.004 eV (0.6% of their mean size), and by at most 0.03."], "outcome": "The top is a saddle that was converged on DFT's forces, with a negative curvature along its mode. DFT relaxations from its two sides gave the structures before and after it. Those could stop at 0.05 eV/Å, so either may be a shelf and no true minimum.", "top_above_the_reactants_eV": {"rev-vdW-DF2": 0.35, "r²SCAN+rVV10": 0.41, "optB88-vdW": 0.3, "RPBE": 0.15, "range": "0.26 eV, 86% of their mean size (0.11 eV without RPBE)"}, "top_above_the_free_molecule_eV": {"rev-vdW-DF2": -0.09, "r²SCAN+rVV10": -0.07, "optB88-vdW": -0.15, "RPBE": 0.56, "range": "0.71 eV, 326% of their mean size (0.08 eV without RPBE)", "signs": "differ, but only by RPBE's"}, "reaction_energy_eV": {"rev-vdW-DF2": -1.14, "r²SCAN+rVV10": -1.1, "optB88-vdW": -1.21, "RPBE": -1.26, "range": "0.16 eV, 14% of their mean size (0.11 eV without RPBE)", "signs": "agree"}, "rates": {"about": "By transition-state theory, at kT/h over the highest in free energy of the top and the two sides, with no tunnelling, diffusion or count of equivalent paths. Where two fragments meet, a constant is per site, and is to be multiplied by both coverages. The adsorbate's atoms vibrate harmonically on a rigid slab, with imaginary modes and those under 50 cm⁻¹ raised to that, which understates the entropy of what is loosely bound.", "°C": [200, 300, 400], "forward": {"rev-vdW-DF2_zero_point_change_to_the_top_eV": -0.05, "rev-vdW-DF2_prefactor_over_the_top_at_300_°C_per_s": "3.3e+13", "log10_rate_constant_per_s": {"rev-vdW-DF2": [10.2, 10.9, 11.3], "r²SCAN+rVV10": [9.6, 10.3, 10.9], "optB88-vdW": [10.7, 11.3, 11.7], "RPBE": [12.3, 12.6, 12.8], "range": [2.7, 2.3, 1.9], "range_without_RPBE": [1.1, 1.0, 0.8]}}, "backward": {"rev-vdW-DF2_zero_point_change_to_the_top_eV": -0.02, "rev-vdW-DF2_prefactor_over_the_top_at_300_°C_per_s": "3.6e+12", "log10_rate_constant_per_s": {"rev-vdW-DF2": [-3.1, -0.3, 1.6], "r²SCAN+rVV10": [-3.3, -0.5, 1.4], "optB88-vdW": [-3.3, -0.5, 1.4], "RPBE": [-2.3, 0.3, 2.1], "range": [1.0, 0.8, 0.7], "range_without_RPBE": [0.2, 0.2, 0.2]}}, "from_the_gas": {"about": "Of an ideal gas that is trapped at every collision, and then either leaves or takes this step, on 15 sites a nm².", "collisions_per_site_and_s_at_10_Pa": [12000.0, 11000.0, 10000.0], "log10_chance_per_collision": {"rev-vdW-DF2": [-1.9, -2.0, -2.1], "r²SCAN+rVV10": [-2.2, -2.3, -2.3], "optB88-vdW": [-1.3, -1.5, -1.7], "RPBE": [-8.9, -7.8, -7.0], "range": [7.6, 6.3, 5.3], "range_without_RPBE": [0.9, 0.8, 0.6]}}}, "in_rev-vdW-DF2": {"apart": {"CO2*": "O to 1 Mo (×2); C to 2 Mo and 1 Si", "CO*": "C to 1 Mo", "O*": "O to 2 Mo and 1 Si"}, "along_the_path": {"before": {"eV_against_the_top_on_the_structures_mesh": -0.1, "parting_O1–C2_Å": 1.41, "bonded": "O to 1 Si; C to 1 Mo"}, "top": {"eV_against_the_top_on_the_structures_mesh": 0.0, "parting_O1–C2_Å": 1.53, "bonded": "O to 1 Si; C to 1 Mo"}, "after": {"eV_against_the_top_on_the_structures_mesh": -1.14, "parting_O1–C2_Å": 2.72, "bonded": "O to 2 Mo and 1 Si; C to 1 Mo"}}, "at_the_top": {"bonds_to_the_slab_Å": {"O1–Si(s)": [1.7], "C2–Mo(s)": [2.12]}, "own_bonds_Å": {"O1–C2": 1.53, "C2–O3": 1.18}, "bader_charge_e": -1.27, "bader_charges_e": {"O1": -1.21, "C2": 1.06, "O3": -1.12}, "work_function_eV": {"clean": 4.7, "with_it": 5.3}, "d_band_centre_of_the_bonded_atoms_when_clean_eV": -0.28, "largest_move_of_a_slab_atom_Å": 0.14, "wavenumbers_cm-1": "117i 70 121 266 290 420 468 730 1801", "structure_Å": "O1 0.00 0.00 1.44; C2 -0.49 1.44 1.63; O3 -0.61 1.85 2.73; Si(s) 0.92 -0.44 0.09; Mo(s) -0.78 1.60 -0.46"}}, "notes": ["In RPBE the reactant lies above the free molecule at this structure, so that method's rates here mean little.", "No barrier was sought between the gas and its adsorbed state."], "run_times": ["a search for a fragment's poses with the learned potential PET-MAD (75 atoms): 700 s on 16 vCPUs (AMD EPYC).", "a search for a step's saddles with the learned potential PET-MAD (75 atoms): 1,827 s on 16 vCPUs (AMD EPYC).", "rev-vdW-DF2 search for a saddle and its ends in our DFT code, with the learned potential PET-MAD choosing the steps, 2 runs (75 atoms): 498 to 525 s each on 16 vCPUs (AMD EPYC).", "rev-vdW-DF2 relaxation of a slab in our DFT code (72 atoms): 31 s on 16 vCPUs (AMD EPYC).", "rev-vdW-DF2 single point on a slab in our DFT code, with a search for lower electronic states, 3 runs (72 to 75 atoms): 19 to 391 s each on 16 vCPUs (AMD EPYC).", "r²SCAN+rVV10 single point on a slab in our DFT code, with a search for lower electronic states, 2 runs (72 to 75 atoms): 95 to 167 s each on 16 vCPUs (AMD EPYC).", "optB88-vdW single point on a slab in our DFT code, with a search for lower electronic states, 2 runs (72 to 75 atoms): 30 to 126 s each on 16 vCPUs (AMD EPYC, Intel Xeon).", "RPBE single point on a slab in our DFT code, with a search for lower electronic states, 2 runs (72 to 75 atoms): 39 to 61 s each on 16 vCPUs (AMD EPYC).", "searches for saddles and their ends with a learned potential, and not DFT (75 atoms): 25 s on one shared H100.", "rev-vdW-DF2 force constants of an adsorbate by finite differences in our DFT code (75 atoms): 331 s on 16 vCPUs (AMD EPYC)."]}